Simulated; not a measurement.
{"formula": "CaCuZn11", "space_group": "C2/m", "property": "electric field gradients and quadrupole couplings", "method": {"name": "r²SCAN", "program": "dft", "known_error": "In our tests on 74 crystals, 83 quadrupole couplings of various elements lay typically 10% from the measured ones, and within 25% four times in five, though small ones can be far off."}, "notes": ["The gradients are for atoms at rest. Vzz is the tensor's principal value of largest size. A coupling is the size of eQVzz/h, for the isotope's tabulated quadrupole moment Q (Stone, IAEA, INDC(NDS)-0833, 2021). A site's number counts its element's sites in the structure's order.", "At Ca, Zn1, Zn2, Zn3 and Zn4, a coarser mesh of k-points may change the gradient by up to a quarter, or by 0.04 × 10²¹ V/m² where it is small."], "caution": "Some of these results are doubtful; see the notes after them.", "structure": {"cell": {"a": 5.032, "b": 12.491, "c": 6.72, "beta": 111.91}, "sites": [["Ca", "2a", 0, 0, 0], ["Cu", "2d", 0, 0.5, 0.5], ["Zn", "2c", 0, 0, 0.5], ["Zn", "4e", 0.25, 0.25, 0], ["Zn", "8j", 0.108, 0.3904, 0.2234], ["Zn", "8j", 0.1875, 0.1749, 0.3568]], "relaxed_in": "r²SCAN", "starting_structure": "a calculated one from the Alexandria database"}, "values": {"sites": {"Ca": {"Vzz_1e21_V_per_m2": -0.5, "asymmetry": 0.71, "isotope": "43Ca", "quadrupole_coupling_size_MHz": 0.491, "highest_NQR_line_MHz": 0.1}, "Cu": {"Vzz_1e21_V_per_m2": -0.44, "asymmetry": 0.49, "Vzz_axis": "at 79° to its shortest bond (to Zn)", "isotope": "63Cu", "quadrupole_coupling_size_MHz": 2.34, "highest_NQR_line_MHz": 1.22}, "Zn1": {"Vzz_1e21_V_per_m2": -2.06, "asymmetry": 0.56, "isotope": "67Zn", "quadrupole_coupling_size_MHz": 6.08, "highest_NQR_line_MHz": 1.73}, "Zn2": {"Vzz_1e21_V_per_m2": 0.94, "asymmetry": 0.52, "isotope": "67Zn", "quadrupole_coupling_size_MHz": 2.78, "highest_NQR_line_MHz": 0.796}, "Zn3": {"Vzz_1e21_V_per_m2": 2.35, "asymmetry": 0.72, "isotope": "67Zn", "quadrupole_coupling_size_MHz": 6.92, "highest_NQR_line_MHz": 1.92}, "Zn4": {"Vzz_1e21_V_per_m2": 2.29, "asymmetry": 0.71, "isotope": "67Zn", "quadrupole_coupling_size_MHz": 6.74, "highest_NQR_line_MHz": 1.87}}}, "ground_state": {"method": "r²SCAN", "program": "dft", "energy_above_hull_meV_per_atom": 43, "magnetic_order": "none"}, "notes_on_the_results": {"notes": ["At Cu, a coarser mesh of k-points changes the gradient by 21%.", "By Löwdin's projections, Cu's d orbitals hold 9.81 electrons, and dxy + dx²−y² − (dxz + dyz)/2 − dz² is −0.01, with z along the axis of Vzz. These counts move charge from anions to cations, so they compare only between sites with like neighbours, and to about 0.03 electron. A positive imbalance makes Vzz more positive, but uneven p orbitals, which aren't counted, often outweigh it."]}, "run_times": {"this_property": ["r²SCAN single point with electric field gradients, 2 runs (13 atoms): 21 s (450 k-points) and 36 s (1,120 k-points) on 16 vCPUs (AMD EPYC).", "r²SCAN single point (13 atoms, 450 k-points): 33 s on 16 vCPUs (Intel Xeon).", "Together these used 24 vCPU-minutes."]}}